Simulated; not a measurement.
{"formula": "Sr5In4Ga", "space_group": "P4/mmm", "property": "electric field gradients and quadrupole couplings", "method": {"name": "r²SCAN", "program": "dft", "known_error": "In our tests on 74 crystals, 83 quadrupole couplings of various elements lay typically 10% from the measured ones, and within 25% four times in five, though small ones can be far off."}, "notes": ["The gradients are for atoms at rest. Vzz is the tensor's principal value of largest size. A coupling is the size of eQVzz/h, for the isotope's tabulated quadrupole moment Q (Stone, IAEA, INDC(NDS)-0833, 2021). A site's number counts its element's sites in the structure's order.", "Spin–orbit coupling is left out, which can move the gradients at and beside In. In our tests it moved some heavy elements' by next to nothing, and Bi's in Bi₂Se₃ by over half."], "caution": "Some of these results are doubtful; see the notes after them.", "values": {"sites": {"Sr1": {"Vzz_1e21_V_per_m2": -0.2, "asymmetry": 0.0, "isotope": "87Sr", "quadrupole_coupling_size_MHz": 1.49, "highest_NQR_line_MHz": 0.248}, "Sr2": {"Vzz_1e21_V_per_m2": -0.34, "asymmetry": 0.0, "isotope": "87Sr", "quadrupole_coupling_size_MHz": 2.5, "highest_NQR_line_MHz": 0.416}, "Sr3": {"Vzz_1e21_V_per_m2": 0.69, "asymmetry": 0.0, "isotope": "87Sr", "quadrupole_coupling_size_MHz": 5.05, "highest_NQR_line_MHz": 0.842}, "In1": {"Vzz_1e21_V_per_m2": -0.7, "asymmetry": 0.0, "isotope": "115In", "quadrupole_coupling_size_MHz": 13.0, "highest_NQR_line_MHz": 2.16}, "In2": {"Vzz_1e21_V_per_m2": null}, "Ga": {"Vzz_1e21_V_per_m2": 1.1, "asymmetry": 0.0, "Vzz_axis": "along c", "isotope": "69Ga", "quadrupole_coupling_size_MHz": 4.56, "highest_NQR_line_MHz": 2.28}}}, "structure": {"cell": {"a": 4.01, "c": 20.227}, "sites": [["Sr", "1a", 0, 0, 0], ["Sr", "2g", 0, 0, 0.2038], ["Sr", "2g", 0, 0, 0.4075], ["In", "2h", 0.5, 0.5, 0.1018], ["In", "2h", 0.5, 0.5, 0.3054], ["Ga", "1d", 0.5, 0.5, 0.5]], "relaxed_in": "r²SCAN", "starting_structure": "a calculated one from the Alexandria database"}, "ground_state": {"method": "r²SCAN", "program": "dft", "energy_above_hull_meV_per_atom": 45, "magnetic_order": "none"}, "notes_on_the_results": {"notes": ["In 10²¹ V/m², Vzz comes out as −0.51 (asymmetry 0.00) at In2. That isn't given as a value, since it changes much with the k-points.", "At Ga, a coarser mesh of k-points changes the gradient by 6%.", "By Löwdin's projections, Ga's p orbital along the axis of Vzz holds 0.69 electrons, and the two across it 0.70 each on average. These counts move charge from anions to cations, so they compare only between sites with like neighbours, and to about 0.03 electron. In our tests an imbalance of under 0.2 electron followed the gradient poorly.", "At Sr1, Sr2, Sr3 and In1, a coarser mesh of k-points may change the gradient by up to a quarter, or by 0.04 × 10²¹ V/m² where it is small."]}, "run_times": {"this_property": ["r²SCAN single point with electric field gradients, 2 runs (10 atoms): 10 s (576 k-points) and 15 s (1,200 k-points) on 16 vCPUs (AMD EPYC).", "r²SCAN single point (10 atoms, 288 k-points): 32 s on 4 vCPUs (AMD EPYC).", "Together these used 8.8 vCPU-minutes."]}}